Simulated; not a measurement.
{"formula": "FeB2", "space_group": "P6_3/mmc", "property": "phonon-limited electrical resistivity", "method": {"name": "An attempt at harmonic phonons and their coupling to the electrons by linear response in r²SCAN, without spin–orbit coupling, and then at the Boltzmann equation, whose result our own script scales to the converged plasma energy", "program": "dft", "known_error": "In our tests it gave 0.35 to 1.6 times the measured resistivities of 37 compounds, and typically 0.85 times."}, "notes": ["The remaining notes are on the crystal's structure and ground state.", "r²SCAN puts the magnetic metals Cr, Fe and Co too low in energy beside many of their compounds, so one that has been made can seem unstable, most of all where that element is among its competing phases.", "r²SCAN can give a metal moments that are too large, or that the real one lacks, and can choose the wrong order."], "caution": "Some of these results are doubtful; see the notes after them.", "structure": {"cell": {"a": 2.8, "c": 6.704}, "sites": [["Fe", "2c", "1/3", "2/3", 0.25], ["B", "4f", "1/3", "2/3", 0.5559]], "relaxed_in": "r²SCAN", "starting_structure": "a calculated one from the Alexandria database"}, "values": {"resistivity_300K_microohm_cm": null}, "ground_state": {"method": "r²SCAN", "program": "dft", "energy_above_hull_meV_per_atom": 68, "magnetic_order": "antiferromagnetic"}, "notes_on_the_results": {"notes": ["No value is given. The ground state has moments, which a run in PBEsol didn't keep, and this calculation is of the crystal without them.", "The run's numbers follow all the same. They may be far off.", "The DFT code relaxed the crystal again in r²SCAN, where its volume is 1.0% smaller. Linear response gave its harmonic phonons and their coupling to the electrons, on a mesh that stands for a supercell 11 Å wide. The electrons' smearing of 0.4 eV, with which the phonons were calculated, can hide a weak charge-density wave. For the sums over the Fermi surface, the phonons and their coupling were interpolated onto a much denser mesh.", "By the Boltzmann equation, phonons give a perfect crystal 35.3 μΩ cm at 300 K, as the inverse of its mean conductivity. It is 62.5 in the plane of a and b, and 18.9 along c.", "Carriers, in r²SCAN: a plasma energy of 2.80 eV, 0.36 states per eV per atom at the Fermi level, and a root mean square speed of 0.25 × 10⁶ m/s. The plasma energy is a root mean square over directions. It is 2.03 in the plane of a and b, and 3.92 along c.", "Scattering: λ = 0.29, and λ_tr = 0.28 with each collision counted by how much it turns the current. Half of λ_tr comes from phonons under 28.7 meV. The lifetime, by Drude's formula, is 17.7 fs.", "In μΩ cm, the resistivity is 1207 λ_tr over the square of the plasma energy in eV, times 0.84 for how fully 300 K excites the phonons, and times 0.98 for the rest: the current favours the states that scatter least, and the bands change within kT of the Fermi level. With only the temperature and the phonons' excitation changed, as in Ziman's formula, it rises by 0.432% per K at 300 K, and falls to 2.58 μΩ cm at 77 K, where that formula errs high. Half of the resistivity at 77 K comes from phonons under 26.6 meV.", "The mean free path, weighted by the current, is 6.36 nm. A square wire 8 nm wide along c, the best of three directions at right angles, would have 24.9 μΩ cm, if its walls scatter every electron diffusely. Wires in other directions may differ: in our two tests on cubic metals, they gave up to 7% more in NiAl, and about twice as much in ReO₃.", "By Drude's formula, the resistivity is scaled from the plasma energy on the Fermi surface's mesh to the converged one. The mean free path isn't scaled, and its change with the mesh isn't given. With an eighth of the points on the mesh for the Fermi surface, the resistivity comes out within 1%, and the wire's differs by 1%. The full mesh's density of states is within 3% of the converged one. The phonons' own mesh wasn't refined.", "The remaining notes are on the crystal's structure and ground state.", "Another structure of this formula, one from the Materials Project in space group Pnma, lies 28 meV per atom below the crystal."]}, "run_times": {"this_property": ["r²SCAN single point, 2 runs (6 atoms): 4 s (256 k-points) and 8 s (2,592 k-points) on 4 vCPUs (AMD EPYC).", "r²SCAN relaxation (6 atoms, 1,014 k-points, 7 steps): 10 s on 4 vCPUs (AMD EPYC).", "r²SCAN DFPT electron–phonon coupling with its ground state, Boltzmann resistivity and Eliashberg equations (6 atoms, 864 k-points, 32-point q-mesh, 16,384-point fine k- and q-mesh): 5.9 min on 16 vCPUs (AMD EPYC).", "Together these used 96 vCPU-minutes."]}}